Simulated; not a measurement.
{"property": "core-level binding energies and their shifts (XPS)", "surface": "hydroxylated monoclinic ZrO₂(-111), with 4.5 bridging OH per nm²", "species": "MeSO3H (methanesulfonic acid), adsorbed whole. 1 of its O is bonded to 1 Zr of the surface. It donates 1 hydrogen bond. Within the slab 1 Zr–O bond opened.", "structure_from": "r²SCAN+rVV10 in our DFT code relaxed it, after a search with a learned potential. It's the lowest structure found in which the adsorbate stays whole, but the search also met a lower product of a reaction. In that functional it lies at -1.30 eV from the clean slab and the free adsorbate.", "series": ["Core levels after adsorption of MeSO3H on hydroxylated crystalline oxides, changing the oxide"], "slab": "The slab was cut from the bulk crystal, with 3 trilayers, of which the lowest is held. Water was split on it, at places that were sought with the learned potential PET-MAD and ranked in r²SCAN+rVV10. Its back has the same ending, which is held too. Here its cell has 16 H, 81 O, 36 Zr, C and S in all, on 1.33 nm², which makes 0.75 of the added species per nm². Every OH bridges two Zr, whereas half of those on the like face of HfO₂ are terminal, so the two differ in their sites as well as their cation.", "definition": "A binding energy is the energy that takes one electron out of that atom's core shell, with the other electrons relaxed and the nuclei held, as in the main line of an X-ray photoelectron spectrum (XPS). It counts from the clean face's vacuum level, with the substrate's own lines held where they are on the clean face, as spectra are aligned in practice. A measured spectrum counts from the sample's Fermi level, and so lies several eV lower, so it's the distances between the lines here, the substrate's included, that compare with one. A shift is this line less the other, so that a positive one is a higher binding energy. Its initial-state part is the change in the depth of the shell's Kohn–Sham level without a hole, and its final-state part is the rest, which is negative where the hole is better screened. Satellites, multiplets and vibrations are left out.", "method": "Plane-wave PAW DFT in VASP 6.6.1, in r²SCAN, HSE06 and PBEsol, all on that one structure, with a cutoff of 450 eV, real-space projectors, Gaussian smearing of 0.05 eV, the Γ point, and the Coulomb kernel cut off across the vacuum. The PAW files are H, O, Zr_sv, C and S_GW. Each energy is the difference of two self-consistent total energies, with and without the hole (ΔSCF). The hole is spherical and has no spin, and the rest of the core is frozen. The runs have no spin. The electron leaves the slab. Our own classical correction turns the thin slab, with a hole in every cell, into a thick solid with one hole. It treats the hole as a charge in a layered dielectric (after Komsa and Pasquarello, Phys. Rev. Lett. 110, 095505, 2013), whose permittivity is the slab's own answer to a field in r²SCAN. With a hole the bands' fillings are held, with few or no empty bands, so VASP's warnings of too few bands and of their order are expected. The energy is minimised until a step gains under 3 meV, or for at most 16 steps (twice, if those still gain over 30), in PBEsol from the ground state's orbitals, and then in each other functional from the last one's. That aims at the state which grows out of the ground state, though where the hole pulls an empty level down, electrons can drift into it. Charges are Bader's, from critic2, and count the hole's own. They're only a rough guide to a shift, since a hole makes its atom's basin swell, and the border between two atoms of one element moves easily. So a species' gain of Bader electrons overstates what the hole draws from the slab, most of all where its atom is bonded to the surface. A bond here is a distance within about 0.4 Å of the sum of two covalent radii.", "scale": "The calculation gives only differences, so each functional is made to match one measured line of each element, which no shift depends on: O 1s at 539.9 eV in H2O gas (as given by Ozaki et al., 2016); S 2p3/2 at 170.2 eV in H2S gas (as given by Jolly, 1980); C 1s at 290.84 eV in CH4 gas (as given by Wang and Chong, 2025); Zr 3d5/2 at 178.8 eV from the Fermi level in zirconium (as given by the X-Ray Data Booklet), with HSE06 made to match r²SCAN on ZrCl4 gas instead. ", "known_errors": "Our lab check was on OH, water and small molecules on oxides, half of them on TiO₂. r²SCAN missed 14 measured shifts between two lines of one element in one sample by 0.30 eV on average, or 11% of their mean size (HSE06 by 0.31 eV and PBEsol by 0.29 eV), and by 1.1 at most, and had the right sign in 14 of the 14 of 0.2 eV or more. It missed 4 distances between lines of unlike elements by 0.34 eV on average, or 0.16% (HSE06 by 0.26 eV and PBEsol by 0.53 eV), and by 0.5 at most. That met our own marks. It had no case like this one, with such a species on this sort of substrate, so these values' errors may be larger. A transition metal's own line in a compound is less sure: r²SCAN missed 6 measured shifts of Ti, Cr, Fe and Co between gases by 0.45 eV on average, or 18% (HSE06 by 0.30 eV). The scale of Zr is set in a metallic crystal, and carries over to other materials less well. On such scales r²SCAN's binding energies of gases were off from measurements by -0.1 to +0.1 eV for Sn, -1.2 to -0.3 eV for Ti, -1.1 to -0.3 eV for Cr, +0.3 to +0.4 eV for Fe and +0.2 to +0.9 eV for Co (at most 0.3%), and no other element was tested. A distance between such a line and another element's has that error too, and shifts between like compounds should be surer. On the molecules by which we chose the PAW files, r²SCAN's shifts differed on average from those of all-electron PySCF, whose whole core relaxes, by 0.03 eV for O (2%; 8 molecules; 0.05 eV in the final-state part alone), 0.29 eV for S (6%; 6 molecules; 0.05 eV in the final-state part alone), 0.05 eV for C (1%; 10 molecules; 0.03 eV in the final-state part alone) and 0.05 eV for Zr (2%; 4 molecules; 0.05 eV in the final-state part alone). In tests on a few insulators and semiconductors, a line moved by 0.03 eV on average and 0.16 at most with the holes twice as far apart, at the same coverage (21 holes, in PBEsol); by 0.03 eV on average and 0.10 at most with a thicker slab (9 holes, in PBEsol); by 0.01 eV on average and 0.08 at most with a finer k-mesh (15 holes, in PBEsol); by 0.03 eV on average and 0.13 at most with a cutoff of 600 eV and exact projectors (9 holes, in r²SCAN). Between our thin slabs of one compound, the distance of the substrate's own lines from each other varies by up to about 0.4 eV (0.7 in SrTiO₃). No shift of a surface species from a free molecule was checked against measurements, and such a one also has the error of the face's vacuum level. The lines are for this coverage, and include the field of the species in the other cells. In three PBEsol tests outside metals, a quarter of the coverage moved a line by 0.14 to 0.37 eV, or 14 to 27% of the species' change to the vacuum level. A line also depends on its structure: bonds 0.02 Å shorter moved one molecule's Hf 4f by 0.22 eV.", "substrate": {"about": "Its own lines are of a hole on one atom near the clean slab's middle, which is only 5 Å under its outermost atoms, moved by their initial-state shifts to the mean of that element's atoms there.", "binding_energy_eV": {"Zr 3d5/2": {"r²SCAN": 186.1, "HSE06": 186.12, "PBEsol": 185.78}, "O 1s": {"r²SCAN": 534.66, "HSE06": 534.63, "PBEsol": 534.83}}, "standard_deviation_of_those_atoms'_levels_in_r²SCAN_eV": {"Zr": 0.05, "O": 0.22}, "electronic_permittivity_in_the_slab's_middle_in_r²SCAN": 4.9, "change_of_the_vacuum_level_from_the_clean_face's_in_r²SCAN_eV": 0.22}, "lines": [{"line": "O 1s", "atom": "O1", "which_is": "O in MeSO3H, bonded to S, and to Zr of the surface", "atoms_like_it_with_itself": 1, "bond_lengths_ang": {"S": [1.48], "surface Zr": [2.27]}, "height_over_the_clean_face's_outermost_heavy_atom_ang": 1.0, "binding_energy_eV": {"r²SCAN": 537.14, "HSE06": 537.16, "PBEsol": 537.15}, "shifts": [{"from": "the substrate's own line", "eV": {"r²SCAN": 2.48, "HSE06": 2.52, "PBEsol": 2.32}, "initial-state_part_in_r²SCAN_eV": 1.14, "final-state_part_in_r²SCAN_eV": 1.34}, {"from": "free MeSO3H's O bonded to S", "eV": {"r²SCAN": -1.26, "HSE06": -1.25, "PBEsol": -1.33}, "initial-state_part_in_r²SCAN_eV": 0.31, "final-state_part_in_r²SCAN_eV": -1.57}], "in_r²SCAN": {"bader_charge_without_and_with_the_hole_e": [-1.37, -0.78], "species'_gain_of_bader_electrons_with_the_hole": 0.14, "correction_for_the_hole's_images_already_included_eV": 2.71}}, {"line": "S 2p3/2", "atom": "S2", "which_is": "S in MeSO3H, bonded to 3 O and C", "atoms_like_it_with_itself": 1, "bond_lengths_ang": {"O": [1.43, 1.48, 1.54], "C": [1.75]}, "height_over_the_clean_face's_outermost_heavy_atom_ang": 2.1, "binding_energy_eV": {"r²SCAN": 173.56, "HSE06": 173.78, "PBEsol": 173.2}, "shifts": [{"from": "free MeSO3H's S bonded to 3 O and C", "eV": {"r²SCAN": -1.3, "HSE06": -1.29, "PBEsol": -1.35}, "initial-state_part_in_r²SCAN_eV": -0.01, "final-state_part_in_r²SCAN_eV": -1.29}], "in_r²SCAN": {"bader_charge_without_and_with_the_hole_e": [3.15, 2.3], "species'_gain_of_bader_electrons_with_the_hole": 0.13, "correction_for_the_hole's_images_already_included_eV": 2.83}}, {"line": "C 1s", "atom": "C3", "which_is": "C in MeSO3H, bonded to 3 H and S", "atoms_like_it_with_itself": 1, "bond_lengths_ang": {"H": [1.09, 1.09, 1.09], "S": [1.75]}, "height_over_the_clean_face's_outermost_heavy_atom_ang": 2.9, "binding_energy_eV": {"r²SCAN": 290.47, "HSE06": 290.55, "PBEsol": 290.42}, "shifts": [{"from": "free MeSO3H's C bonded to 3 H and S", "eV": {"r²SCAN": -1.66, "HSE06": -1.65, "PBEsol": -1.68}, "initial-state_part_in_r²SCAN_eV": -0.57, "final-state_part_in_r²SCAN_eV": -1.09}], "in_r²SCAN": {"bader_charge_without_and_with_the_hole_e": [-0.18, -1.2], "species'_gain_of_bader_electrons_with_the_hole": 0.12, "correction_for_the_hole's_images_already_included_eV": 2.92}}, {"line": "O 1s", "atom": "O4", "which_is": "O in MeSO3H, bonded to H and S", "atoms_like_it_with_itself": 1, "bond_lengths_ang": {"H": [1.08], "S": [1.54]}, "hydrogen_bonds": ["donated to O, 1.37 Å from the H"], "height_over_the_clean_face's_outermost_heavy_atom_ang": 1.6, "binding_energy_eV": {"r²SCAN": 537.85, "HSE06": 537.88, "PBEsol": 537.79}, "shifts": [{"from": "the substrate's own line", "eV": {"r²SCAN": 3.19, "HSE06": 3.24, "PBEsol": 2.97}, "initial-state_part_in_r²SCAN_eV": 1.64, "final-state_part_in_r²SCAN_eV": 1.55}, {"from": "free MeSO3H's O bonded to H and S", "eV": {"r²SCAN": -2.45, "HSE06": -2.44, "PBEsol": -2.46}, "initial-state_part_in_r²SCAN_eV": -0.87, "final-state_part_in_r²SCAN_eV": -1.58}], "in_r²SCAN": {"bader_charge_without_and_with_the_hole_e": [-1.33, -0.76], "species'_gain_of_bader_electrons_with_the_hole": 0.14, "correction_for_the_hole's_images_already_included_eV": 2.75}}, {"line": "O 1s", "atom": "O5", "which_is": "O in MeSO3H, bonded to S", "atoms_like_it_with_itself": 1, "bond_lengths_ang": {"S": [1.43]}, "height_over_the_clean_face's_outermost_heavy_atom_ang": 3.1, "binding_energy_eV": {"r²SCAN": 536.98, "HSE06": 537.0, "PBEsol": 537.01}, "shifts": [{"from": "the substrate's own line", "eV": {"r²SCAN": 2.32, "HSE06": 2.37, "PBEsol": 2.18}, "initial-state_part_in_r²SCAN_eV": 0.61, "final-state_part_in_r²SCAN_eV": 1.71}, {"from": "free MeSO3H's O bonded to S (the one at 538.48 eV in r²SCAN, 1.43 Å from its heavy neighbour)", "eV": {"r²SCAN": -1.51, "HSE06": -1.49, "PBEsol": -1.56}, "initial-state_part_in_r²SCAN_eV": -0.31, "final-state_part_in_r²SCAN_eV": -1.2}], "in_r²SCAN": {"bader_charge_without_and_with_the_hole_e": [-1.32, -0.72], "species'_gain_of_bader_electrons_with_the_hole": 0.11, "correction_for_the_hole's_images_already_included_eV": 2.88}}, {"line": "Zr 3d5/2", "atom": "Zr6", "which_is": "surface Zr bonded to 6 O, and to O of the species", "atoms_like_it_with_itself": 1, "bond_lengths_ang": {"O": [2.05, 2.15, 2.16, 2.17, 2.17, 2.35], "species O": [2.27]}, "height_over_the_clean_face's_outermost_heavy_atom_ang": -1.3, "binding_energy_eV": {"r²SCAN": 186.49, "HSE06": 186.54, "PBEsol": 186.14}, "shifts": [{"from": "the substrate's own line", "eV": {"r²SCAN": 0.38, "HSE06": 0.42, "PBEsol": 0.36}, "initial-state_part_in_r²SCAN_eV": 0.32, "final-state_part_in_r²SCAN_eV": 0.06}], "in_r²SCAN": {"bader_charge_without_and_with_the_hole_e": [2.68, 2.72], "correction_for_the_hole's_images_already_included_eV": 2.29}}, {"line": "O 1s", "atom": "O7", "which_is": "surface O bonded to H and Zr", "atoms_like_it_with_itself": 1, "bond_lengths_ang": {"H": [0.96], "Zr": [2.05]}, "hydrogen_bonds": ["accepted from O, 2.18 Å from the H"], "height_over_the_clean_face's_outermost_heavy_atom_ang": 0.4, "binding_energy_eV": {"r²SCAN": 535.38, "HSE06": 535.34, "PBEsol": 535.46}, "shifts": [{"from": "the substrate's own line", "eV": {"r²SCAN": 0.72, "HSE06": 0.7, "PBEsol": 0.63}, "initial-state_part_in_r²SCAN_eV": -0.3, "final-state_part_in_r²SCAN_eV": 1.02}], "in_r²SCAN": {"bader_charge_without_and_with_the_hole_e": [-1.27, -0.79], "correction_for_the_hole's_images_already_included_eV": 2.46}}], "agreement_of_the_functionals": {"shifts_whose_sign_they_agree_on": 10, "shifts_whose_sign_they_disagree_on": 0, "their_mean_span": "0.11 eV, or 6% of the shifts' mean size"}, "clean_face's_top_atoms'_binding_energies_in_r²SCAN_eV": ["O bonded to H and 2 Zr, 0.0 Å deep: 535.68", "O bonded to H and 2 Zr, 0.3 Å deep: 536.22", "Zr bonded to 7 O, 1.2 Å deep: 186.55", "O bonded to 3 Zr, 1.2 Å deep: 534.07", "Zr bonded to 6 O, 1.7 Å deep: 185.88", "O bonded to 4 Zr, 2.6 Å deep: 534.58", "Zr bonded to 7 O, 2.0 Å deep: 186.24", "O bonded to 3 Zr, 1.8 Å deep: 534.34", "O bonded to 3 Zr, 2.8 Å deep: 534.17"], "structure": {"about": "In Å, with z along the outward normal. The atoms with lines are numbered, and the rest of the species and the slab's nearest atoms follow.", "cell_ang": [[11.97, 0.0, 0.0], [-4.981, 11.115, 0.0], [0.0, 0.0, 24.0]], "atoms": ["O1 0.00 0.00 0.00", "S2 0.40 -0.80 1.18", "C3 -1.05 -1.43 1.92", "O4 1.10 -2.07 0.67", "O5 1.20 -0.09 2.13", "Zr6 0.40 -0.01 -2.24", "O7 -2.74 -1.97 -0.58", "H -1.65 -1.88 1.13", "H -1.56 -0.58 2.37", "H -0.74 -2.14 2.68", "H 1.66 -1.75 -0.20", "H -3.62 -1.80 -0.24", "O 2.24 -1.05 -1.23", "H 2.75 -0.35 -0.80", "O 1.49 -0.78 -3.79", "Zr -2.59 -1.60 -2.59", "O -1.36 0.02 -3.48", "O -0.47 -1.98 -2.06", "O 1.88 1.57 -2.16", "O -0.66 1.86 -1.90", "H -3.64 -3.93 -0.85", "H 3.61 -3.41 -0.56", "O -4.61 -2.17 -2.48", "O 1.95 -3.38 -2.68", "O -3.70 0.24 -2.51", "O -4.21 -4.62 -1.25", "O -2.18 -3.54 -3.32", "Zr 3.26 -1.84 -3.03", "Zr 0.62 3.37 -2.60", "O 4.03 -4.17 -0.97", "Zr -2.49 1.87 -2.92"]}, "run_times": ["the ground state of a slab in VASP, in PBEsol and then r²SCAN and then HSE06, with its answer to a field (135 atoms): 3,107 s on 16 vCPUs (Intel Xeon).", "a core hole of a slab in VASP, in PBEsol and then r²SCAN and then HSE06, 7 runs (135 atoms): 1,844 to 3,184 s each on 16 vCPUs (AMD EPYC, Intel Xeon)."]}